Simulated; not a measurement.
{"formula": "Lu3TaO7", "space_group": "P-1", "property": "quasiparticle band gap", "method": {"name": "G₀W₀ from r²SCAN with the DFT code's correction for the incomplete basis and the self-energy's off-diagonal terms, without phonons or spin–orbit coupling, but for the values that name the coupling", "program": "The DFT code, with the basis correction and the off-diagonal terms from", "known_error": "In our tests on 3 compounds of Lu, G₀W₀ from r²SCAN with the basis correction and the self-energy's diagonal alone was 0.5 eV (8%) wider than the one measured band gap, of 5.79 eV. It lay from 0 to 0.12 eV below the 2 measured optical gaps, which excitons can lower, and differed from them by 4% in the median. Spin–orbit coupling was included in 2 of those tests. This record also has the off-diagonal terms, which usually narrow the gaps of Lu's oxides. With them and with spin–orbit coupling, in one compound of Lu, G₀W₀ from r²SCAN was 0.1 eV (1%) wider than the one measured band gap, of 5.79 eV."}, "notes": ["For the gap with spin–orbit coupling, each band edge is moved as the coupling moves it in r²SCAN.", "r²SCAN puts lutetium's filled 4f level too high, so the change that the coupling makes there may be far too large.", "Excitons absorb light below this gap: by some tens of meV in a covalent semiconductor, by up to several tenths of an eV in an oxide, and by 1 to 4 eV where molecular ions or separate groups, such as NO₂⁻ or VO₄³⁻, hold them.", "Coordinates of k are in the reciprocal axes of the conventional cell."], "structure": {"cell": {"a": 6.235, "b": 6.353, "c": 7.437, "alpha": 73.27, "beta": 89.65, "gamma": 82.18}, "sites": [["Lu", "2i", 0.2647, 0.4613, 0.3851], ["Lu", "2i", 0.2681, 0.4525, 0.8939], ["Lu", "2i", 0.4549, 0.9926, 0.7492], ["Ta", "1a", 0, 0, 0], ["Ta", "1b", 0, 0, 0.5], ["O", "2i", 0.0734, 0.6635, 0.1096], ["O", "2i", 0.0797, 0.6753, 0.5471], ["O", "2i", 0.095, 0.9513, 0.7629], ["O", "2i", 0.2939, 0.0684, 0.0204], ["O", "2i", 0.2944, 0.0735, 0.4465], ["O", "2i", 0.4448, 0.3457, 0.6659], ["O", "2i", 0.463, 0.3605, 0.1593]], "relaxed_in": "r²SCAN", "starting_structure": "a guess, made by putting other elements into another crystal's structure, and relaxing or resizing it with learned potentials"}, "values": {"band_gap_eV": 5.74, "gap_type": "indirect, but nearly direct", "valence_top_at": "Γ", "conduction_bottom_at": "zone-boundary point k = (0.5, 0, 0)", "least_direct_gap_eV": 5.76, "least_direct_gap_at": "Γ", "numerical_error_eV": 0.25, "quasiparticle_weight_at_valence_top": 0.78, "quasiparticle_weight_at_conduction_bottom": 0.81, "gap_between_the_same_states_in_r²SCAN_eV": 3.8, "gap_between_the_same_states_with_bare_exchange_eV": 16.0, "band_gap_with_spin_orbit_eV": 5.56, "gap_type_with_spin_orbit": "direct, or nearly so", "conduction_bottom_with_spin_orbit_at": "Γ", "least_direct_gap_with_spin_orbit_eV": 5.56}, "ground_state": {"method": "r²SCAN", "program": "dft", "energy_above_hull_meV_per_atom": 8, "band_gap_eV": 3.8, "band_gap_with_spin_orbit_eV": 3.63, "magnetic_order": "none"}, "notes_on_the_results": {"notes": ["Other k-points, in another valley or along a flat band, lie so near an edge in energy that whether the gap is direct is too close to tell. Taken at face value, the valence band is 0.05 eV lower at a point near k = (0.5, 0.28, −0.12) than at Γ, and the conduction band is 0.01 eV higher at Γ than at the zone-boundary point k = (0.5, 0, 0).", "On 24 k-points, with the screening and the empty bands cut off at 100 eV, G₀W₀'s gap is an unconverged 5.85 eV between the two states that form the edges with the basis correction, but before the bands mix. Extrapolating the mesh, from 12 and 24 points, changes that by 0.00 eV. The DFT code's own correction for the incomplete basis, taken from two further runs on that finer mesh, one without it and one with it and with the program's own choice of bands and screening cutoff, changes it by +0.22 eV. The self-energy's off-diagonal terms, which let the bands mix, are from one more run on that mesh, and change the gap by −0.32 eV. The numerical error is about ±0.25 eV, mostly from the basis. The basis's share of that error isn't measured for this crystal, but is taken as 40% of the correction, and at least 0.25 eV. That of the mixing isn't estimated, and is left out.", "Where r²SCAN mixes Lu's filled 4f levels into the valence top, the off-diagonal terms can undo part of that and raise the top, though no second code has checked by how much.", "The weights Z, the gaps between the same states and any remark on the bands' order are for the states before they mix.", "The compact f levels of Lu converge very slowly with the basis in GW, so where they form a band edge, the gap rests on the DFT code's correction for that basis, and may be off by a few tenths of an eV. Its accuracy isn't established for Lu, where the error may be larger.", "The quasiparticle equation is linearised, but for the off-diagonal terms' effect, which is the difference between its roots with and without them. The weights Z are from the runs without the basis correction.", "The DFT code gives the quasiparticle levels and their correction for the basis, and our own scripts extrapolate them in k-points and interpolate them onto a denser mesh of k-points."]}, "run_times": {"this_property": ["G₀W₀@r²SCAN quasiparticle energies with their ground state (22 atoms, 12 k-points, 764 bands, 100 eV screening cutoff): 38 s on 16 vCPUs (AMD EPYC).", "G₀W₀@r²SCAN quasiparticle energies with their ground state (22 atoms, 24 k-points, 764 bands, 100 eV screening cutoff): 53 s on 60 vCPUs (AMD EPYC).", "r²SCAN single point with band energies (22 atoms, 36 k-points, bands at 14 k-points): 11 s on 16 vCPUs (AMD EPYC).", "G₀W₀@r²SCAN quasiparticle energies without the basis correction, with their ground state (22 atoms, 24 k-points, 764 bands, 100 eV screening cutoff): 12 min on 4 vCPUs (Intel Xeon).", "G₀W₀@r²SCAN quasiparticle energies with the basis correction, with their ground state (22 atoms, 24 k-points, 590 bands, 100 eV screening cutoff): 17 min on 4 vCPUs (Intel Xeon).", "G₀W₀@r²SCAN quasiparticle energies with the basis correction and off-diagonal terms, with their ground state (22 atoms, 24 k-points, 590 bands, 100 eV screening cutoff): 10 min on 4 vCPUs (Intel Xeon).", "r²SCAN+SOC single point with band energies (22 atoms, 36 k-points, with a search for the band edges over many further k-points): 32 s on 16 vCPUs (AMD EPYC).", "Together these used 3.8 vCPU-hours."]}}